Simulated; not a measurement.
{"formula": "LaCrSe3", "space_group": "Pnma", "property": "magnetic ground state among collinear orders", "method": {"name": "r²SCAN", "program": "dft", "known_error": "On insulators without a U in our tests, it told rightly whether a magnet has a net moment or is an antiferromagnet in 124 of 135, missed measured ordered moments by 0.4 μB on average, and gave an order to 9 of 22 that really have none. Its competing phases and elements may have used one too. Put on one zero, their energies agreed within 0.13 meV per atom in nine of ten, but about one magnetic run in fifty ended in another state."}, "notes": ["The moments are spins alone, and a site's is that within a sphere whose radius is about 0.4 of its atom's shortest bond.", "A label such as Se2 counts that element's sites, in the structure's order."], "caution": "Some of these results are doubtful; see the notes after them.", "structure": {"cell": {"a": 8.256, "b": 3.997, "c": 13.824}, "sites": [["La", "4c", 0.091, 0.25, 0.1717], ["Cr", "4c", 0.3394, 0.25, 0.9482], ["Se", "4c", 0.1931, 0.25, 0.788], ["Se", "4c", 0.3396, 0.25, 0.5054], ["Se", "4c", 0.487, 0.25, 0.1066]], "relaxed_in": "r²SCAN", "starting_structure": "a calculated one from the Materials Project"}, "values": {"magnetic_order": "antiferromagnetic", "kind_of_order_is_decided_in_this_method": true, "net_moment_μB_per_formula_unit": 0.0, "site_moments_μB": {"Cr": [2.94, -2.94], "Se2": [0.06, -0.06], "Se3": [0.1, -0.1]}, "list_of_orders": [{"order": "the ground state's order (spins opposed in none of the Cr–Cr pairs at 3.62 Å, all at 6.12 Å and half at 6.86 Å)", "energy_meV_per_magnetic_atom": -1.9}, {"order": "spins opposed in none of the Cr–Cr pairs at 3.62 Å, none at 6.12 Å and all at 6.86 Å", "energy_meV_per_magnetic_atom": -0.4}, {"order": "parallel spins", "energy_meV_per_magnetic_atom": 0}, {"order": "spins opposed in half of the Cr–Cr pairs at 3.62 Å, half at 6.12 Å and half at 6.86 Å", "energy_meV_per_magnetic_atom": 6.1}, {"order": "spins opposed in all of the Cr–Cr pairs at 3.62 Å, all at 6.12 Å and all at 6.86 Å", "energy_meV_per_magnetic_atom": 8.1}]}, "measured": ["The measured magnetic order is antiferromagnetic, by neutron diffraction (Plumier and Gorochov, Journal de Physique Lettres, 1974).", "A real order can be non-collinear, or repeat over a longer distance than any of the few arrangements that are calculated."], "ground_state": {"method": "r²SCAN", "program": "dft", "energy_above_hull_meV_per_atom": 0}, "notes_on_the_results": {"notes": ["By their coarse meshes of k-points, the list's energies can be several meV off.", "Spins are parallel out to 4.00 Å, and opposed in all of the Cr–Cr pairs at 6.12 Å and in none at 6.71 Å.", "This is the lowest state found from 12 collinear starts. The list's distances and energies, per Cr, are from rougher runs with fewer k-points, on the structure relaxed from parallel spins. With the full k-points, and relaxed only where that promised a gain, this state lies 1.8 meV per Cr below parallel spins. Relaxing this order promised next to no gain, so its structure is the one to which the parallel start relaxed. The list leaves out further states, from +14.1 up.", "Without a U, the gap in r²SCAN of a compound with moments on an open d shell can be several times too narrow."]}}